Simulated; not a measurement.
{"formula": "MnNiRuZn", "space_group": "P4mm", "property": "plasma frequency and Fermi velocity", "method": {"name": "r²SCAN", "program": "The DFT code and BoltzTraP2 26.3.1", "known_error": "In our tests on 28 metals, its plasma frequencies missed the measured ones by 13% in the median and were mostly too high, most of all in the magnets Fe and FeSn, at 1.7 and 2.6 times the measured."}, "notes": ["BoltzTraP2 interpolated the bands from 354 irreducible k-points. The sums over the Fermi surface are at 300 K, without spin–orbit coupling. The plasma frequency is Drude's, unscreened. All electrons are taken to have one mean free path λ, which isn't calculated. Correlations that make electrons heavier are left out.", "These are the figures of the magnetic order that is given, and can change much with that order.", "The remaining notes are on the crystal's structure and ground state.", "r²SCAN can give a metal moments that are too large, or that the real one lacks, and can choose the wrong order."], "values": {"plasma_frequency_eV": 3.91, "rms_fermi_velocity_1e5_m_per_s": 3.31, "resistivity_times_mean_free_path_1e-16_ohm_m2": 12.6, "lowest_plasma_frequency_eV": 2.94, "highest_plasma_frequency_eV": 4.32, "resistivity_times_mean_free_path_along_best_axis_1e-16_ohm_m2": 10.6, "resistivity_times_mean_free_path_along_worst_axis_1e-16_ohm_m2": 19.7, "spin_polarisation_of_current_percent": 35}, "structure": {"cell": {"a": 2.93, "c": 5.877}, "sites": [["Mn", "1a", 0, 0, 0], ["Ni", "1b", 0.5, 0.5, 0.243], ["Ru", "1b", 0.5, 0.5, 0.7521], ["Zn", "1a", 0, 0, 0.4764]], "relaxed_in": "r²SCAN", "starting_structure": "a calculated one from the Alexandria database"}, "ground_state": {"method": "r²SCAN", "program": "dft", "energy_above_hull_meV_per_atom": 47, "magnetic_order": "ferromagnetic"}, "notes_on_the_results": {"notes": ["The plasma frequency is 4.32 eV in the ab plane and 2.94 along c, with a root mean square of 3.91.", "The resistivity times λ is 10.6 × 10⁻¹⁶ Ω m² in the ab plane and 19.7 along c, with a harmonic mean of 12.6.", "The mean plasma frequency is 3.22 eV for the majority spin and 2.22 eV for the minority spin, which add in squares. In these sums the two spins have 0.54 and 0.14 states per eV and atom, with root-mean-square velocities of 3.05 and 4.20 × 10⁵ m/s. With one relaxation time, the current's spin polarisation is 35%, in favour of the majority spin."]}, "run_times": {"this_property": ["r²SCAN single point with band energies (4 atoms, 4,096 k-points, bands at 147 k-points, spin-polarised): 43 s on 4 vCPUs (AMD EPYC).", "r²SCAN single point with band energies, 2 runs (4 atoms, 4,096 k-points, spin-polarised): 21 s (bands at 354 k-points) and 21 s (bands at 320 k-points) on 16 vCPUs (AMD EPYC).", "BoltzTraP2, band interpolation and Boltzmann transport, 2 runs (4 atoms, 8 bands): 11 s (147 irreducible k-points) and 12 s (354 irreducible k-points) on 4 vCPUs (AMD EPYC).", "Together these used 16 vCPU-minutes."]}}